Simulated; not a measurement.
{"formula": "La2WO6", "space_group": "Pbca", "property": "relaxed structure and formation energy", "method": {"name": "r²SCAN", "program": "dft", "known_error": "On oxides and halides in our tests, it missed measured formation enthalpies by 0.07 eV per atom and volumes by 1% on average. Its competing phases and elements may have used any of our builds. Put on one zero, their energies agreed within 0.13 meV per atom in nine of ten, but about one magnetic run in fifty ended in another state."}, "notes": ["The values with spin–orbit coupling rest on a further run, with no atom moved. All the others leave it out.", "The hull is built from a list of measured and predicted phases of these elements, in the same method. Most of those were relaxed by a learned potential and then loosely by DFT, which in a few left the potential's cell as it was.", "In our tests the cohesive energies of 22 transition metals missed by 0.4 eV per atom on average, and a compound carries its elements' errors in proportion.", "A label such as La1 counts that element's sites, in the structure's order.", "The formation energy is relative to double hcp La, bcc W and O₂ molecules.", "In a wide-gap oxide of Ti, V, Nb, Ta, Mo or W, the gap in r²SCAN is typically 0 to 15% below the measured edge of absorption, by our tests."], "values": {"formation_energy_eV_per_atom": -3.262, "energy_above_hull_meV_per_atom": 12, "cohesive_energy_eV_per_atom": 6.92, "band_gap_eV": 3.39, "gap_is_direct": true, "least_direct_gap_eV": 3.39, "density_g_per_cm3": 7.1, "volume_Å3_per_atom": 14.5, "magnetic_order": "none", "formation_energy_with_spin_orbit_eV_per_atom": -3.257, "band_gap_with_spin_orbit_eV": 3.35, "least_direct_gap_with_spin_orbit_eV": 3.35, "dimensions_of_bonding": 3, "is_polar": false, "nearest_neighbours_Å": {"W–O": 1.79, "La–O": 2.34}, "neighbours": {"La1": "9 O (7 at 2.35 to 2.76 and 2 at 3.19 to 3.27 Å) [1 more O at 3.42 Å]", "La2": "7 O at 2.34 to 2.63 Å [1 more O at 3.32 Å]", "W": "6 O at 1.79 to 2.26 Å [WO₆ octahedron, uneven bonds, angles 78 to 104°]", "O1, O2 and O5": "1 W at 1.79 to 1.94 Å and 2 La at 2.44 to 2.76 Å", "O3": "1 W at 1.87 Å and 3 La (1 at 2.50, 1 at 2.63 and 1 at 3.19 Å)", "O4": "2 W at 2.02 and 2.26 Å (141° apart) and 2 La at 2.49 and 2.50 Å", "O6": "4 La at 2.34 to 2.47 Å"}, "shortest_distances_of_other_pairs_Å": {"La–W": 3.5, "La–La": 3.8}, "lowest_mixture_of_other_formulas": [{"formula": "La2W2O9", "space_group": "P2_1/c", "share_of_atoms": 0.578, "formation_energy_eV_per_atom": -3.036, "structure_is_by_analogy": true}, {"formula": "La6WO12", "space_group": "R-3", "share_of_atoms": 0.422, "formation_energy_eV_per_atom": -3.503, "structure_is_from": "the Materials Project"}], "energy_above_that_mixture_meV_per_atom": -29}, "measured": ["Measured on La2WO6 (phase not stated): formation enthalpy -2807 kJ/mol.", "Measured on La2WO6 (Pmn21): volume 15.04 Å³/atom (298 K, diffraction)."], "structure": {"cell": {"a": 5.716, "b": 16.141, "c": 11.312}, "sites": [["La", "8c", 0.0601, 0.238, 0.1366], ["La", "8c", 0.0891, 0.0639, 0.3621], ["W", "8c", 0.0931, 0.1213, 0.8756], ["O", "8c", 0.0734, 0.0221, 0.7953], ["O", "8c", 0.0969, 0.6075, 0.5], ["O", "8c", 0.1309, 0.5865, 0.9492], ["O", "8c", 0.1584, 0.6643, 0.7333], ["O", "8c", 0.1435, 0.2358, 0.9206], ["O", "8c", 0.1815, 0.6484, 0.2359]], "relaxed_in": "r²SCAN", "before_relaxation": {"source": "a calculated one from the Alexandria database", "space_group": "Pbca", "cell": {"a": 5.758, "b": 16.669, "c": 11.252}, "sites": [["La", "8c", 0.0632, 0.2336, 0.1371], ["La", "8c", 0.1009, 0.0627, 0.3626], ["W", "8c", 0.1053, 0.1211, 0.8726], ["O", "8c", 0.0724, 0.0225, 0.7919], ["O", "8c", 0.0939, 0.6104, 0.4994], ["O", "8c", 0.1298, 0.5797, 0.9523], ["O", "8c", 0.157, 0.6654, 0.7357], ["O", "8c", 0.1608, 0.2326, 0.9252], ["O", "8c", 0.1718, 0.6477, 0.2349]]}}, "notes_on_the_results": {"notes": ["DFT reaches this structure both by itself and after a learned potential has taken the relaxation's first steps. No distortion of lower symmetry was looked for, except any that an order of spins or orbitals brings, so the crystal may be unstable against one.", "Through its 9 O, La1 shares faces with 2 La and 2 W, edges with 2 La and 1 W, and corners with 7 La and 1 W. Through its 7 O, La2 shares edges with 5 La and 1 W, and corners with 3 La and 3 W. Through its 6 O, W shares faces with 2 La, edges with 2 La, and corners with 4 La and 2 W (W–O–W 141°).", "The crystal lies 12 meV per atom above another structure of this formula, one from the Materials Project in space group P2_12_12_1. That structure has a formation energy of −3.274 eV per atom and 14.9 Å³ per atom, and is listed with 36 atoms in its primitive cell. On its own mesh of k-points, that structure's gap is 3.8 eV in r²SCAN.", "The La₂W₂O₉ in the mixture lies 4 meV per atom below a measured form, which is in space group P-1 (COD 1507758).", "No moments survive from a start with parallel spins.", "The band gap is direct, at Γ. The valence bands are as high at the zone-boundary point k = (0, 0, 0.5), to within 0.01 eV. Here k is in the reciprocal axes of the conventional cell."]}, "run_times": {"relaxation_and_ground_state": ["The learned potential PET-MAD, first guess at the structure, which DFT may not use (72 atoms): 23 s on 4 vCPUs (AMD EPYC).", "r²SCAN single point, 3 runs (72 atoms): from 34 s (8 k-points, spin-polarised) to 54 s (40 k-points) on 16 vCPUs (Intel Xeon), summing to 2.2 min.", "r²SCAN single point (72 atoms, 6 k-points): 56 s on 4 vCPUs (Intel Xeon).", "r²SCAN relaxation, 2 runs (72 atoms, 7 steps): 42 s (8 k-points) and 43 s (6 k-points) on 16 vCPUs (Intel Xeon).", "r²SCAN single point with band energies, 2 runs (72 atoms, 8 k-points): 45 s (bands at 15 k-points) and 80 s (bands at 39 k-points) on 16 vCPUs (Intel Xeon).", "r²SCAN+SOC single point with band energies (72 atoms, 6 k-points, bands at 13 k-points): 2.7 min on 16 vCPUs (Intel Xeon).", "Together these used 2.3 vCPU-hours."]}}